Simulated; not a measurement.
{"material": "amorphous Ca₀.₆Si₀.₄O₁.₄ on 4H-SiC", "family": "amorphous insulators on GaN and silicon carbide", "design": {"channel": "4H-SiC", "host": "Ca", "guest": "Si", "share": 0.4, "nitrogen": 0}, "what": "one periodic stack of amorphous Ca₀.₆Si₀.₄O₁.₄ and 4H-SiC(0001), with two interfaces", "formula": "Ca27C120H24O75Si138", "method": "Quenched from the melt with the learned potential PET-MAD, and partly relaxed in r²SCAN with the channel's inner planes held. The barriers use this stack's line-up, HSE06 edges for the channel, and dielectric-dependent PBE0 edges for the vibrating glass. The channel is two mirrored halves, whose backs are capped with hydrogen and face each other across a gap.", "check_against_measurements": {"summary": "Barriers for holes were compared with 18 photoemission values from three groups, mostly of simple oxides on GaN. A change of insulator within one group's values was 0.63 eV off, against 1.03 eV for predicting no change, but among the metal oxides alone it was hardly better than predicting no change. Barriers for electrons failed the same check (1.6 eV off, no better than no change), and oxynitrides, the interface's own dipole and the other properties are unchecked.", "properties": {"barrier for holes": {"bar": "missed, with an error in a change of 0.63 eV, where 0.5 was allowed and predicting no change gives 1.03", "least_change_taken_as_resolved": "0.65 eV"}}, "failed": {"barrier for electrons": "an error in a change of 1.63 eV, against a bar of 0.50 and 1.60 for predicting no change"}}, "known_limit": "Against 12 measured cases on GaN and SiC, ten of this method's conduction edges were within about 0.8 eV, as often high as low. MgO's was about 3 eV too low, and that of an oxide of Al and Ti 1.5 eV too high. So a change in the barrier for electrons between insulators was no better than predicting none.", "caveats": ["By our own rule, a cell is partly crystallised if its cations' strongest Bragg peak is over half a perfect crystal's. Glassy ones have 0.15 to 0.4 of it, and some lie between.", "The hybrid's gaps of these glasses can miss those of real films by about 2 eV either way. Silica's is 9.9 eV against a measured 8.9 (Afanas'ev and Stesmans, 2000), and MgO's barriers on GaN are 2.3 eV for holes and 0.1 for electrons, against a measured 1.2 and 2.8 (Supardan and colleagues, 2019)."], "quench_ps": 13.8, "partly_crystallised": false, "strongest_bragg_peak_of_the_cations": 0.246, "barriers_ev": {"electrons": 0.344, "holes": 3.294}, "r2scan_gap_at_one_k_point_ev": 2.301, "largest_force_left_ev_angstrom": 0.139, "structure_from_learned_potential": {"lattice_angstrom": [[9.228, 5.328, 0.0], [-9.228, 5.328, 0.0], [0.0, 0.0, 48.306]], "sites_fractional": [["Si", 0.9934, 0.4984, 0.5665], ["Si", 0.1637, 0.8394, 0.5666], ["Si", 0.0008, 0.006, 0.5648], ["Si", 0.1692, 0.3367, 0.5652], ["Si", 0.3343, 0.6706, 0.5692], ["Si", 0.3344, 0.1706, 0.5656], ["Si", 0.4969, 0.4999, 0.5666], ["Si", 0.6665, 0.8333, 0.5694], ["Si", 0.503, 0.0055, 0.5694], ["Si", 0.6654, 0.341, 0.568], ["Si", 0.8368, 0.6735, 0.5665], ["Si", 0.8353, 0.1743, 0.5694], ["C", 0.1643, 0.6693, 0.5558], ["C", 0.3341, 0.0025, 0.555], ["C", 0.1679, 0.1699, 0.5526], ["C", 0.3342, 0.5055, 0.5538], ["C", 0.5008, 0.8367, 0.5555], ["C", 0.4988, 0.3361, 0.5531], ["C", 0.6661, 0.6669, 0.555], ["C", 0.8313, 0.0047, 0.5554], ["C", 0.6689, 0.1726, 0.5554], ["C", 0.8329, 0.5054, 0.5538], ["C", 0.9997, 0.8379, 0.5524], ["C", 0.0007, 0.3357, 0.5543], ["Si", 0.1665, 0.6671, 0.5158], ["Si", 0.3338, 0.0003, 0.5154], ["Si", 0.1671, 0.1671, 0.5143], ["Si", 0.3339, 0.5015, 0.515], ["Si", 0.5003, 0.834, 0.5162], ["Si", 0.5, 0.3339, 0.5147], ["Si", 0.6662, 0.6664, 0.5155], ["Si", 0.8319, 0.001, 0.5157], ["Si", 0.6671, 0.1673, 0.5161], ["Si", 0.833, 0.5009, 0.515], ["Si", 0.9999, 0.8336, 0.5143], ["Si", 0.9995, 0.3332, 0.5151], ["C", 0.1667, 0.5, 0.5023], ["C", 0.3333, 0.8333, 0.5023], ["C", 0.1667, 1.0, 0.5023], ["C", 0.3333, 0.3333, 0.5023], ["C", 0.5, 0.6667, 0.5023], ["C", 0.5, 0.1667, 0.5023], ["C", 0.6667, 0.5, 0.5023], ["C", 0.8333, 0.8333, 0.5023], ["C", 0.6667, 1.0, 0.5023], ["C", 0.8333, 0.3333, 0.5023], ["C", 0.0, 0.6667, 0.5023], ["C", 0.0, 0.1667, 0.5023], ["Si", 0.1667, 0.5, 0.4631], ["Si", 0.3333, 0.8333, 0.4631], ["Si", 0.1667, 1.0, 0.4631], ["Si", 0.3333, 0.3333, 0.4631], ["Si", 0.5, 0.6667, 0.4631], ["Si", 0.5, 0.1667, 0.4631], ["Si", 0.6667, 0.5, 0.4631], ["Si", 0.8333, 0.8333, 0.4631], ["Si", 0.6667, 1.0, 0.4631], ["Si", 0.8333, 0.3333, 0.4631], ["Si", 0.0, 0.6667, 0.4631], ["Si", 0.0, 0.1667, 0.4631], ["C", 0.1667, 0.6667, 0.45], ["C", 0.3333, 0.0, 0.45], ["C", 0.1667, 0.1667, 0.45], ["C", 0.3333, 0.5, 0.45], ["C", 0.5, 0.8333, 0.45], ["C", 0.5, 0.3333, 0.45], ["C", 0.6667, 0.6667, 0.45], ["C", 0.8333, 0.0, 0.45], ["C", 0.6667, 0.1667, 0.45], ["C", 0.8333, 0.5, 0.45], ["C", 0.0, 0.8333, 0.45], ["C", 0.0, 0.3333, 0.45], ["Si", 0.1667, 0.6667, 0.4109], ["Si", 0.3333, 0.0, 0.4109], ["Si", 0.1667, 0.1667, 0.4109], ["Si", 0.3333, 0.5, 0.4109], ["Si", 0.5, 0.8333, 0.4109], ["Si", 0.5, 0.3333, 0.4109], ["Si", 0.6667, 0.6667, 0.4109], ["Si", 0.8333, 0.0, 0.4109], ["Si", 0.6667, 0.1667, 0.4109], ["Si", 0.8333, 0.5, 0.4109], ["Si", 0.0, 0.8333, 0.4109], ["Si", 0.0, 0.3333, 0.4109], ["C", 1.0, 0.5, 0.398], ["C", 0.1667, 0.8333, 0.398], ["C", 0.0, 0.0, 0.398], ["C", 0.1667, 0.3333, 0.398], ["C", 0.3333, 0.6667, 0.398], ["C", 0.3333, 0.1667, 0.398], ["C", 0.5, 0.5, 0.398], ["C", 0.6667, 0.8333, 0.398], ["C", 0.5, 1.0, 0.398], ["C", 0.6667, 0.3333, 0.398], ["C", 0.8333, 0.6667, 0.398], ["C", 0.8333, 0.1667, 0.398], ["Si", 1.0, 0.5, 0.3588], ["Si", 0.1667, 0.8333, 0.3588], ["Si", 0.0, 0.0, 0.3588], ["Si", 0.1667, 0.3333, 0.3588], ["Si", 0.3333, 0.6667, 0.3588], ["Si", 0.3333, 0.1667, 0.3588], ["Si", 0.5, 0.5, 0.3588], ["Si", 0.6667, 0.8333, 0.3588], ["Si", 0.5, 1.0, 0.3588], ["Si", 0.6667, 0.3333, 0.3588], ["Si", 0.8333, 0.6667, 0.3588], ["Si", 0.8333, 0.1667, 0.3588], ["C", 0.1667, 0.6667, 0.3458], ["C", 0.3333, 0.0, 0.3458], ["C", 0.1667, 0.1667, 0.3458], ["C", 0.3333, 0.5, 0.3458], ["C", 0.5, 0.8333, 0.3458], ["C", 0.5, 0.3333, 0.3458], ["C", 0.6667, 0.6667, 0.3458], ["C", 0.8333, 0.0, 0.3458], ["C", 0.6667, 0.1667, 0.3458], ["C", 0.8333, 0.5, 0.3458], ["C", 0.0, 0.8333, 0.3458], ["C", 0.0, 0.3333, 0.3458], ["H", 0.1667, 0.6667, 0.3236], ["H", 0.3333, 0.0, 0.3236], ["H", 0.1667, 0.1667, 0.3236], ["H", 0.3333, 0.5, 0.3236], ["H", 0.5, 0.8333, 0.3236], ["H", 0.5, 0.3333, 0.3236], ["H", 0.6667, 0.6667, 0.3236], ["H", 0.8333, 0.0, 0.3236], ["H", 0.6667, 0.1667, 0.3236], ["H", 0.8333, 0.5, 0.3236], ["H", 0.0, 0.8333, 0.3236], ["H", 0.0, 0.3333, 0.3236], ["Si", 0.004, 0.5003, 0.0008], ["Si", 0.1598, 0.827, 0.9991], ["Si", 0.0005, 0.0014, 0.9991], ["Si", 0.1734, 0.3328, 0.9995], ["Si", 0.3384, 0.6668, 0.9985], ["Si", 0.3303, 0.1634, 0.9993], ["Si", 0.499, 0.5005, 0.0017], ["Si", 0.67, 0.8395, 0.9986], ["Si", 0.5, 0.0004, 0.9993], ["Si", 0.6678, 0.341, 0.9999], ["Si", 0.8277, 0.6689, 0.0014], ["Si", 0.8355, 0.1726, 0.998], ["C", 0.1695, 0.6675, 0.0122], ["C", 0.3288, 0.9947, 0.0118], ["C", 0.1665, 0.165, 0.0134], ["C", 0.3336, 0.5017, 0.0136], ["C", 0.5015, 0.835, 0.0124], ["C", 0.4991, 0.3317, 0.0131], ["C", 0.665, 0.6704, 0.0139], ["C", 0.8352, 0.0053, 0.0121], ["C", 0.6674, 0.1715, 0.0116], ["C", 0.8359, 0.5031, 0.0128], ["C", 0.9985, 0.8327, 0.0125], ["C", 0.0031, 0.3343, 0.0122], ["Si", 0.1678, 0.6673, 0.0519], ["Si", 0.3319, 0.9984, 0.0516], ["Si", 0.1665, 0.1664, 0.052], ["Si", 0.3332, 0.5005, 0.0522], ["Si", 0.5004, 0.8333, 0.0516], ["Si", 0.4996, 0.3325, 0.0521], ["Si", 0.6663, 0.668, 0.0524], ["Si", 0.8336, 0.0013, 0.0514], ["Si", 0.6668, 0.1675, 0.0515], ["Si", 0.8336, 0.5002, 0.0523], ["Si", 0.0003, 0.8337, 0.052], ["Si", 0.0005, 0.333, 0.0517], ["C", 0.1667, 0.5, 0.065], ["C", 0.3333, 0.8333, 0.065], ["C", 0.1667, 1.0, 0.065], ["C", 0.3333, 0.3333, 0.065], ["C", 0.5, 0.6667, 0.065], ["C", 0.5, 0.1667, 0.065], ["C", 0.6667, 0.5, 0.065], ["C", 0.8333, 0.8333, 0.065], ["C", 0.6667, 1.0, 0.065], ["C", 0.8333, 0.3333, 0.065], ["C", 0.0, 0.6667, 0.065], ["C", 0.0, 0.1667, 0.065], ["Si", 0.1667, 0.5, 0.1042], ["Si", 0.3333, 0.8333, 0.1042], ["Si", 0.1667, 1.0, 0.1042], ["Si", 0.3333, 0.3333, 0.1042], ["Si", 0.5, 0.6667, 0.1042], ["Si", 0.5, 0.1667, 0.1042], ["Si", 0.6667, 0.5, 0.1042], ["Si", 0.8333, 0.8333, 0.1042], ["Si", 0.6667, 1.0, 0.1042], ["Si", 0.8333, 0.3333, 0.1042], ["Si", 0.0, 0.6667, 0.1042], ["Si", 0.0, 0.1667, 0.1042], ["C", 0.1667, 0.6667, 0.1173], ["C", 0.3333, 0.0, 0.1173], ["C", 0.1667, 0.1667, 0.1173], ["C", 0.3333, 0.5, 0.1173], ["C", 0.5, 0.8333, 0.1173], ["C", 0.5, 0.3333, 0.1173], ["C", 0.6667, 0.6667, 0.1173], ["C", 0.8333, 0.0, 0.1173], ["C", 0.6667, 0.1667, 0.1173], ["C", 0.8333, 0.5, 0.1173], ["C", 0.0, 0.8333, 0.1173], ["C", 0.0, 0.3333, 0.1173], ["Si", 0.1667, 0.6667, 0.1564], ["Si", 0.3333, 0.0, 0.1564], ["Si", 0.1667, 0.1667, 0.1564], ["Si", 0.3333, 0.5, 0.1564], ["Si", 0.5, 0.8333, 0.1564], ["Si", 0.5, 0.3333, 0.1564], ["Si", 0.6667, 0.6667, 0.1564], ["Si", 0.8333, 0.0, 0.1564], ["Si", 0.6667, 0.1667, 0.1564], ["Si", 0.8333, 0.5, 0.1564], ["Si", 0.0, 0.8333, 0.1564], ["Si", 0.0, 0.3333, 0.1564], ["C", 1.0, 0.5, 0.1693], ["C", 0.1667, 0.8333, 0.1693], ["C", 0.0, 0.0, 0.1693], ["C", 0.1667, 0.3333, 0.1693], ["C", 0.3333, 0.6667, 0.1693], ["C", 0.3333, 0.1667, 0.1693], ["C", 0.5, 0.5, 0.1693], ["C", 0.6667, 0.8333, 0.1693], ["C", 0.5, 1.0, 0.1693], ["C", 0.6667, 0.3333, 0.1693], ["C", 0.8333, 0.6667, 0.1693], ["C", 0.8333, 0.1667, 0.1693], ["Si", 1.0, 0.5, 0.2085], ["Si", 0.1667, 0.8333, 0.2085], ["Si", 0.0, 0.0, 0.2085], ["Si", 0.1667, 0.3333, 0.2085], ["Si", 0.3333, 0.6667, 0.2085], ["Si", 0.3333, 0.1667, 0.2085], ["Si", 0.5, 0.5, 0.2085], ["Si", 0.6667, 0.8333, 0.2085], ["Si", 0.5, 1.0, 0.2085], ["Si", 0.6667, 0.3333, 0.2085], ["Si", 0.8333, 0.6667, 0.2085], ["Si", 0.8333, 0.1667, 0.2085], ["C", 0.1667, 0.6667, 0.2215], ["C", 0.3333, 0.0, 0.2215], ["C", 0.1667, 0.1667, 0.2215], ["C", 0.3333, 0.5, 0.2215], ["C", 0.5, 0.8333, 0.2215], ["C", 0.5, 0.3333, 0.2215], ["C", 0.6667, 0.6667, 0.2215], ["C", 0.8333, 0.0, 0.2215], ["C", 0.6667, 0.1667, 0.2215], ["C", 0.8333, 0.5, 0.2215], ["C", 0.0, 0.8333, 0.2215], ["C", 0.0, 0.3333, 0.2215], ["H", 0.1667, 0.6667, 0.2437], ["H", 0.3333, 0.0, 0.2437], ["H", 0.1667, 0.1667, 0.2437], ["H", 0.3333, 0.5, 0.2437], ["H", 0.5, 0.8333, 0.2437], ["H", 0.5, 0.3333, 0.2437], ["H", 0.6667, 0.6667, 0.2437], ["H", 0.8333, 0.0, 0.2437], ["H", 0.6667, 0.1667, 0.2437], ["H", 0.8333, 0.5, 0.2437], ["H", 0.0, 0.8333, 0.2437], ["H", 0.0, 0.3333, 0.2437], ["O", 0.504, 0.0142, 0.6027], ["Si", 0.3965, 0.9604, 0.7315], ["O", 0.8412, 0.4381, 0.6993], ["Ca", 0.1376, 0.6617, 0.6263], ["O", 0.2618, 0.218, 0.8429], ["O", 0.9341, 0.724, 0.8437], ["Si", 0.823, 0.7074, 0.8198], ["Ca", 0.3534, 0.8399, 0.9373], ["O", 0.7939, 0.3217, 0.6472], ["Ca", 0.6693, 0.63, 0.6335], ["Si", 0.3693, 0.9232, 0.6732], ["O", 0.6777, 0.8481, 0.9649], ["Ca", 0.3801, 0.59, 0.8182], ["Ca", 0.5966, 0.4998, 0.7162], ["O", 0.1927, 0.333, 0.9666], ["O", 0.0806, 0.2973, 0.737], ["O", 0.422, 0.398, 0.8027], ["Ca", 0.3868, 0.3337, 0.9366], ["Si", 0.5773, 0.4025, 0.7921], ["Ca", 0.141, 0.8989, 0.789], ["O", 0.9906, 0.88, 0.6458], ["O", 0.296, 0.9552, 0.7563], ["O", 0.6324, 0.9488, 0.8536], ["Ca", 0.8611, 0.0328, 0.938], ["O", 0.5082, 0.126, 0.7236], ["Ca", 0.7437, 0.852, 0.7757], ["O", 0.5004, 0.0032, 0.9659], ["O", 0.2888, 0.8805, 0.7043], ["O", 0.6673, 0.8166, 0.6023], ["Si", 0.0426, 0.6375, 0.944], ["O", 0.3541, 0.3867, 0.7187], ["Si", 0.2355, 0.4354, 0.7247], ["O", 0.6211, 0.507, 0.9225], ["Ca", 0.7182, 0.1944, 0.6996], ["O", 0.8096, 0.6613, 0.9675], ["O", 0.8616, 0.7063, 0.6007], ["O", 0.167, 0.36, 0.8128], ["O", 0.3165, 0.3175, 0.6454], ["O", 0.9991, 0.99, 0.9658], ["O", 0.4793, 0.151, 0.863], ["O", 0.9063, 0.0383, 0.7527], ["O", 0.5912, 0.7043, 0.7347], ["O", 0.2973, 0.7616, 0.6595], ["O", 0.691, 0.5409, 0.8127], ["O", 0.2484, 0.8945, 0.8279], ["Si", 0.734, 0.5256, 0.9459], ["Si", 0.9249, 0.346, 0.6241], ["Ca", 0.3241, 0.19, 0.7443], ["O", 0.3351, 0.0376, 0.6587], ["Si", 0.382, 0.0517, 0.8878], ["O", 0.6819, 0.3726, 0.9645], ["Si", 0.3934, 0.5877, 0.8793], ["O", 0.8366, 0.1887, 0.9641], ["Ca", 0.9791, 0.2135, 0.7842], ["O", 0.3244, 0.1541, 0.9662], ["O", 0.9672, 0.4775, 0.6003], ["O", 0.4163, 0.9121, 0.8876], ["O", 0.495, 0.7473, 0.7832], ["O", 0.5707, 0.2647, 0.8068], ["O", 0.9298, 0.0543, 0.8515], ["O", 0.6603, 0.3592, 0.6004], ["Ca", 0.1234, 0.4106, 0.9341], ["Ca", 0.5364, 0.6642, 0.9393], ["O", 0.2751, 0.607, 0.8611], ["O", 0.0099, 0.0009, 0.5984], ["Ca", 0.5189, 0.8458, 0.6299], ["O", 0.8576, 0.0903, 0.7023], ["O", 0.1985, 0.5025, 0.6986], ["O", 0.4711, 0.4772, 0.6012], ["O", 0.186, 0.1433, 0.7886], ["Ca", 0.5269, 0.3691, 0.8503], ["O", 0.2995, 0.5668, 0.7484], ["Si", 0.9991, 0.8606, 0.6139], ["O", 0.5514, 0.6984, 0.662], ["Si", 0.2545, 0.2709, 0.8116], ["O", 0.6605, 0.4614, 0.6654], ["O", 0.518, 0.7463, 0.8941], ["O", 0.8858, 0.5706, 0.9287], ["Si", 0.5734, 0.916, 0.8857], ["O", 0.4747, 0.5419, 0.8571], ["O", 0.0163, 0.5094, 0.966], ["Ca", 0.093, 0.6328, 0.695], ["O", 0.3434, 0.6667, 0.9644], ["O", 0.7741, 0.0457, 0.8069], ["O", 0.5461, 0.9892, 0.6733], ["O", 0.1479, 0.6506, 0.919], ["O", 0.2044, 0.9576, 0.8873], ["Ca", 0.1162, 0.267, 0.8711], ["O", 0.504, 0.4983, 0.9686], ["Ca", 0.0984, 0.9734, 0.8491], ["Si", 0.814, 0.4656, 0.6671], ["O", 0.3229, 0.4773, 0.9051], ["O", 0.7374, 0.8008, 0.8274], ["O", 0.3294, 0.6698, 0.6027], ["Si", 0.3239, 0.3269, 0.6128], ["O", 0.9001, 0.779, 0.7906], ["Ca", 0.6383, 0.8564, 0.6958], ["O", 0.111, 0.0912, 0.713], ["O", 0.8547, 0.2009, 0.6038], ["O", 0.958, 0.6072, 0.657], ["O", 0.472, 0.8573, 0.7349], ["O", 0.5818, 0.4143, 0.7594], ["Ca", 0.1575, 0.0863, 0.6671], ["O", 0.1333, 0.7963, 0.962], ["O", 0.186, 0.3282, 0.5987], ["O", 0.4251, 0.1331, 0.9171], ["O", 0.3365, 0.1899, 0.5999], ["O", 0.68, 0.0224, 0.9085], ["O", 0.079, 0.1786, 0.9129], ["Ca", 0.3066, 0.5221, 0.6588], ["Si", 0.9857, 0.1204, 0.7244], ["Ca", 0.491, 0.0428, 0.8235], ["O", 0.0714, 0.4129, 0.6412], ["Ca", 0.5322, 0.1987, 0.632], ["O", 0.1388, 0.8455, 0.6009], ["Si", 0.4597, 0.7122, 0.751], ["Ca", 0.6447, 0.1771, 0.9385], ["Si", 0.7778, 0.9691, 0.8355], ["Ca", 0.1583, 0.7328, 0.8655], ["Ca", 0.1576, 0.0259, 0.934]]}, "structure_after_r2scan": {"lattice_angstrom": [[9.228, 5.328, 0.0], [-9.228, 5.328, 0.0], [0.0, 0.0, 48.306]], "sites_fractional": [["Si", 0.9924, 0.4949, 0.5666], ["Si", 0.1635, 0.8366, 0.5663], ["Si", 0.9997, 0.0031, 0.5651], ["Si", 0.1678, 0.3333, 0.5653], ["Si", 0.3326, 0.6675, 0.5694], ["Si", 0.3329, 0.1666, 0.5653], ["Si", 0.4946, 0.4962, 0.5665], ["Si", 0.6662, 0.8297, 0.5694], ["Si", 0.5026, 0.0024, 0.5696], ["Si", 0.6644, 0.3394, 0.5685], ["Si", 0.8367, 0.6709, 0.5665], ["Si", 0.8349, 0.1708, 0.5691], ["C", 0.1632, 0.6663, 0.5561], ["C", 0.3339, 0.9997, 0.555], ["C", 0.1666, 0.1669, 0.5528], ["C", 0.3325, 0.5028, 0.554], ["C", 0.5002, 0.834, 0.5558], ["C", 0.4977, 0.3332, 0.5533], ["C", 0.6652, 0.6634, 0.5552], ["C", 0.8308, 0.0018, 0.5555], ["C", 0.6682, 0.1708, 0.5559], ["C", 0.8324, 0.5026, 0.5541], ["C", 0.9994, 0.836, 0.5526], ["C", 0.0003, 0.3332, 0.5543], ["Si", 0.1661, 0.6665, 0.5158], ["Si", 0.3338, 0.9998, 0.5154], ["Si", 0.1667, 0.1666, 0.5144], ["Si", 0.3335, 0.5011, 0.5151], ["Si", 0.5003, 0.8335, 0.5162], ["Si", 0.4999, 0.3334, 0.5148], ["Si", 0.666, 0.6656, 0.5155], ["Si", 0.8319, 0.0004, 0.5157], ["Si", 0.667, 0.1671, 0.5162], ["Si", 0.8328, 0.5004, 0.5151], ["Si", 0.9998, 0.8334, 0.5144], ["Si", 0.9996, 0.3329, 0.5151], ["C", 0.1667, 0.5, 0.5023], ["C", 0.3333, 0.8333, 0.5023], ["C", 0.1667, 1.0, 0.5023], ["C", 0.3333, 0.3333, 0.5023], ["C", 0.5, 0.6667, 0.5023], ["C", 0.5, 0.1667, 0.5023], ["C", 0.6667, 0.5, 0.5023], ["C", 0.8333, 0.8333, 0.5023], ["C", 0.6667, 1.0, 0.5023], ["C", 0.8333, 0.3333, 0.5023], ["C", 0.0, 0.6667, 0.5023], ["C", 0.0, 0.1667, 0.5023], ["Si", 0.1667, 0.5, 0.4631], ["Si", 0.3333, 0.8333, 0.4631], ["Si", 0.1667, 1.0, 0.4631], ["Si", 0.3333, 0.3333, 0.4631], ["Si", 0.5, 0.6667, 0.4631], ["Si", 0.5, 0.1667, 0.4631], ["Si", 0.6667, 0.5, 0.4631], ["Si", 0.8333, 0.8333, 0.4631], ["Si", 0.6667, 1.0, 0.4631], ["Si", 0.8333, 0.3333, 0.4631], ["Si", 0.0, 0.6667, 0.4631], ["Si", 0.0, 0.1667, 0.4631], ["C", 0.1667, 0.6667, 0.45], ["C", 0.3333, 0.0, 0.45], ["C", 0.1667, 0.1667, 0.45], ["C", 0.3333, 0.5, 0.45], ["C", 0.5, 0.8333, 0.45], ["C", 0.5, 0.3333, 0.45], ["C", 0.6667, 0.6667, 0.45], ["C", 0.8333, 0.0, 0.45], ["C", 0.6667, 0.1667, 0.45], ["C", 0.8333, 0.5, 0.45], ["C", 0.0, 0.8333, 0.45], ["C", 0.0, 0.3333, 0.45], ["Si", 0.1667, 0.6667, 0.4109], ["Si", 0.3333, 0.0, 0.4109], ["Si", 0.1667, 0.1667, 0.4109], ["Si", 0.3333, 0.5, 0.4109], ["Si", 0.5, 0.8333, 0.4109], ["Si", 0.5, 0.3333, 0.4109], ["Si", 0.6667, 0.6667, 0.4109], ["Si", 0.8333, 0.0, 0.4109], ["Si", 0.6667, 0.1667, 0.4109], ["Si", 0.8333, 0.5, 0.4109], ["Si", 0.0, 0.8333, 0.4109], ["Si", 0.0, 0.3333, 0.4109], ["C", 1.0, 0.5, 0.398], ["C", 0.1667, 0.8333, 0.398], ["C", 0.0, 0.0, 0.398], ["C", 0.1667, 0.3333, 0.398], ["C", 0.3333, 0.6667, 0.398], ["C", 0.3333, 0.1667, 0.398], ["C", 0.5, 0.5, 0.398], ["C", 0.6667, 0.8333, 0.398], ["C", 0.5, 1.0, 0.398], ["C", 0.6667, 0.3333, 0.398], ["C", 0.8333, 0.6667, 0.398], ["C", 0.8333, 0.1667, 0.398], ["Si", 1.0, 0.5, 0.3588], ["Si", 0.1667, 0.8333, 0.3588], ["Si", 0.0, 0.0, 0.3588], ["Si", 0.1667, 0.3333, 0.3588], ["Si", 0.3333, 0.6667, 0.3588], ["Si", 0.3333, 0.1667, 0.3588], ["Si", 0.5, 0.5, 0.3588], ["Si", 0.6667, 0.8333, 0.3588], ["Si", 0.5, 1.0, 0.3588], ["Si", 0.6667, 0.3333, 0.3588], ["Si", 0.8333, 0.6667, 0.3588], ["Si", 0.8333, 0.1667, 0.3588], ["C", 0.1667, 0.6667, 0.3458], ["C", 0.3333, 0.0, 0.3458], ["C", 0.1667, 0.1667, 0.3458], ["C", 0.3333, 0.5, 0.3458], ["C", 0.5, 0.8333, 0.3458], ["C", 0.5, 0.3333, 0.3458], ["C", 0.6667, 0.6667, 0.3458], ["C", 0.8333, 0.0, 0.3458], ["C", 0.6667, 0.1667, 0.3458], ["C", 0.8333, 0.5, 0.3458], ["C", 0.0, 0.8333, 0.3458], ["C", 0.0, 0.3333, 0.3458], ["H", 0.1667, 0.6667, 0.3236], ["H", 0.3333, 0.0, 0.3236], ["H", 0.1667, 0.1667, 0.3236], ["H", 0.3333, 0.5, 0.3236], ["H", 0.5, 0.8333, 0.3236], ["H", 0.5, 0.3333, 0.3236], ["H", 0.6667, 0.6667, 0.3236], ["H", 0.8333, 0.0, 0.3236], ["H", 0.6667, 0.1667, 0.3236], ["H", 0.8333, 0.5, 0.3236], ["H", 0.0, 0.8333, 0.3236], ["H", 0.0, 0.3333, 0.3236], ["Si", 0.0038, 0.4984, 0.0011], ["Si", 0.1598, 0.8249, 0.9997], ["Si", 0.0009, 0.9996, 0.9995], ["Si", 0.174, 0.3318, 0.9998], ["Si", 0.3386, 0.6656, 0.9991], ["Si", 0.3301, 0.1613, 0.9996], ["Si", 0.4993, 0.4986, 0.0019], ["Si", 0.6692, 0.8363, 0.9991], ["Si", 0.5002, 0.998, 0.0], ["Si", 0.6679, 0.3384, 0.0003], ["Si", 0.8275, 0.6661, 0.0014], ["Si", 0.8365, 0.1704, 0.9981], ["C", 0.1691, 0.6657, 0.0125], ["C", 0.3292, 0.9932, 0.0121], ["C", 0.1668, 0.1638, 0.0135], ["C", 0.3342, 0.5002, 0.0138], ["C", 0.502, 0.8335, 0.0129], ["C", 0.4992, 0.3299, 0.0132], ["C", 0.6655, 0.6682, 0.014], ["C", 0.8352, 0.0031, 0.0122], ["C", 0.6681, 0.1696, 0.0116], ["C", 0.8361, 0.5013, 0.0129], ["C", 0.9981, 0.8306, 0.0125], ["C", 0.0034, 0.3327, 0.0123], ["Si", 0.1678, 0.6669, 0.052], ["Si", 0.3317, 0.998, 0.0517], ["Si", 0.1665, 0.1661, 0.052], ["Si", 0.3334, 0.5003, 0.0523], ["Si", 0.5004, 0.833, 0.0518], ["Si", 0.4995, 0.3321, 0.0521], ["Si", 0.6663, 0.6676, 0.0524], ["Si", 0.8336, 0.001, 0.0515], ["Si", 0.6671, 0.1673, 0.0515], ["Si", 0.8336, 0.4999, 0.0523], ["Si", 0.9999, 0.8331, 0.052], ["Si", 0.0006, 0.3326, 0.0517], ["C", 0.1667, 0.5, 0.065], ["C", 0.3333, 0.8333, 0.065], ["C", 0.1667, 1.0, 0.065], ["C", 0.3333, 0.3333, 0.065], ["C", 0.5, 0.6667, 0.065], ["C", 0.5, 0.1667, 0.065], ["C", 0.6667, 0.5, 0.065], ["C", 0.8333, 0.8333, 0.065], ["C", 0.6667, 1.0, 0.065], ["C", 0.8333, 0.3333, 0.065], ["C", 0.0, 0.6667, 0.065], ["C", 0.0, 0.1667, 0.065], ["Si", 0.1667, 0.5, 0.1042], ["Si", 0.3333, 0.8333, 0.1042], ["Si", 0.1667, 1.0, 0.1042], ["Si", 0.3333, 0.3333, 0.1042], ["Si", 0.5, 0.6667, 0.1042], ["Si", 0.5, 0.1667, 0.1042], ["Si", 0.6667, 0.5, 0.1042], ["Si", 0.8333, 0.8333, 0.1042], ["Si", 0.6667, 1.0, 0.1042], ["Si", 0.8333, 0.3333, 0.1042], ["Si", 0.0, 0.6667, 0.1042], ["Si", 0.0, 0.1667, 0.1042], ["C", 0.1667, 0.6667, 0.1173], ["C", 0.3333, 0.0, 0.1173], ["C", 0.1667, 0.1667, 0.1173], ["C", 0.3333, 0.5, 0.1173], ["C", 0.5, 0.8333, 0.1173], ["C", 0.5, 0.3333, 0.1173], ["C", 0.6667, 0.6667, 0.1173], ["C", 0.8333, 0.0, 0.1173], ["C", 0.6667, 0.1667, 0.1173], ["C", 0.8333, 0.5, 0.1173], ["C", 0.0, 0.8333, 0.1173], ["C", 0.0, 0.3333, 0.1173], ["Si", 0.1667, 0.6667, 0.1564], ["Si", 0.3333, 0.0, 0.1564], ["Si", 0.1667, 0.1667, 0.1564], ["Si", 0.3333, 0.5, 0.1564], ["Si", 0.5, 0.8333, 0.1564], ["Si", 0.5, 0.3333, 0.1564], ["Si", 0.6667, 0.6667, 0.1564], ["Si", 0.8333, 0.0, 0.1564], ["Si", 0.6667, 0.1667, 0.1564], ["Si", 0.8333, 0.5, 0.1564], ["Si", 0.0, 0.8333, 0.1564], ["Si", 0.0, 0.3333, 0.1564], ["C", 1.0, 0.5, 0.1693], ["C", 0.1667, 0.8333, 0.1693], ["C", 0.0, 0.0, 0.1693], ["C", 0.1667, 0.3333, 0.1693], ["C", 0.3333, 0.6667, 0.1693], ["C", 0.3333, 0.1667, 0.1693], ["C", 0.5, 0.5, 0.1693], ["C", 0.6667, 0.8333, 0.1693], ["C", 0.5, 1.0, 0.1693], ["C", 0.6667, 0.3333, 0.1693], ["C", 0.8333, 0.6667, 0.1693], ["C", 0.8333, 0.1667, 0.1693], ["Si", 1.0, 0.5, 0.2085], ["Si", 0.1667, 0.8333, 0.2085], ["Si", 0.0, 0.0, 0.2085], ["Si", 0.1667, 0.3333, 0.2085], ["Si", 0.3333, 0.6667, 0.2085], ["Si", 0.3333, 0.1667, 0.2085], ["Si", 0.5, 0.5, 0.2085], ["Si", 0.6667, 0.8333, 0.2085], ["Si", 0.5, 1.0, 0.2085], ["Si", 0.6667, 0.3333, 0.2085], ["Si", 0.8333, 0.6667, 0.2085], ["Si", 0.8333, 0.1667, 0.2085], ["C", 0.1667, 0.6667, 0.2215], ["C", 0.3333, 0.0, 0.2215], ["C", 0.1667, 0.1667, 0.2215], ["C", 0.3333, 0.5, 0.2215], ["C", 0.5, 0.8333, 0.2215], ["C", 0.5, 0.3333, 0.2215], ["C", 0.6667, 0.6667, 0.2215], ["C", 0.8333, 0.0, 0.2215], ["C", 0.6667, 0.1667, 0.2215], ["C", 0.8333, 0.5, 0.2215], ["C", 0.0, 0.8333, 0.2215], ["C", 0.0, 0.3333, 0.2215], ["H", 0.1667, 0.6667, 0.2437], ["H", 0.3333, 0.0, 0.2437], ["H", 0.1667, 0.1667, 0.2437], ["H", 0.3333, 0.5, 0.2437], ["H", 0.5, 0.8333, 0.2437], ["H", 0.5, 0.3333, 0.2437], ["H", 0.6667, 0.6667, 0.2437], ["H", 0.8333, 0.0, 0.2437], ["H", 0.6667, 0.1667, 0.2437], ["H", 0.8333, 0.5, 0.2437], ["H", 0.0, 0.8333, 0.2437], ["H", 0.0, 0.3333, 0.2437], ["O", 0.5046, 0.0083, 0.6031], ["Si", 0.4027, 0.9309, 0.7334], ["O", 0.8314, 0.4131, 0.6996], ["Ca", 0.134, 0.6574, 0.6261], ["O", 0.2623, 0.1878, 0.8442], ["O", 0.9252, 0.6904, 0.8474], ["Si", 0.8185, 0.6778, 0.823], ["Ca", 0.3538, 0.8373, 0.9385], ["O", 0.791, 0.3063, 0.6469], ["Ca", 0.6642, 0.6047, 0.6317], ["Si", 0.3728, 0.9014, 0.6752], ["O", 0.6753, 0.8413, 0.9654], ["Ca", 0.3698, 0.5602, 0.8193], ["Ca", 0.5985, 0.4658, 0.7163], ["O", 0.1946, 0.3318, 0.9668], ["O", 0.0841, 0.2636, 0.7378], ["O", 0.4185, 0.3745, 0.804], ["Ca", 0.3827, 0.3292, 0.9377], ["Si", 0.5722, 0.3766, 0.7937], ["Ca", 0.1405, 0.8677, 0.7897], ["O", 0.0037, 0.8738, 0.646], ["O", 0.3061, 0.9305, 0.7588], ["O", 0.633, 0.9319, 0.8535], ["Ca", 0.8551, 0.0196, 0.9387], ["O", 0.5166, 0.0962, 0.7256], ["Ca", 0.7452, 0.8178, 0.7765], ["O", 0.5013, 0.9989, 0.9666], ["O", 0.2928, 0.8535, 0.7065], ["O", 0.6679, 0.8098, 0.6023], ["Si", 0.0424, 0.6315, 0.9442], ["O", 0.3554, 0.3531, 0.7192], ["Si", 0.2372, 0.4027, 0.7249], ["O", 0.6189, 0.4969, 0.9225], ["Ca", 0.7204, 0.1667, 0.6992], ["O", 0.8083, 0.6554, 0.9674], ["O", 0.8634, 0.7019, 0.601], ["O", 0.1614, 0.3255, 0.8154], ["O", 0.3153, 0.3049, 0.6453], ["O", 0.0004, 0.9885, 0.9662], ["O", 0.4819, 0.1303, 0.8644], ["O", 0.9118, 0.0011, 0.7531], ["O", 0.5929, 0.6709, 0.7347], ["O", 0.2923, 0.7415, 0.6606], ["O", 0.6878, 0.5129, 0.8146], ["O", 0.2404, 0.8661, 0.8293], ["Si", 0.7328, 0.5189, 0.946], ["Si", 0.9247, 0.3382, 0.6239], ["Ca", 0.3261, 0.1586, 0.7449], ["O", 0.3483, 0.0253, 0.662], ["Si", 0.3791, 0.0281, 0.8885], ["O", 0.6812, 0.3665, 0.9647], ["Si", 0.3886, 0.5691, 0.8805], ["O", 0.8398, 0.1844, 0.9639], ["Ca", 0.9869, 0.1755, 0.7846], ["O", 0.3233, 0.1493, 0.9663], ["O", 0.9661, 0.4715, 0.6007], ["O", 0.4113, 0.8873, 0.8871], ["O", 0.4982, 0.7074, 0.7839], ["O", 0.5585, 0.2368, 0.8088], ["O", 0.9269, 0.0281, 0.8524], ["O", 0.659, 0.3605, 0.6011], ["Ca", 0.1083, 0.3904, 0.9346], ["Ca", 0.5298, 0.6577, 0.9401], ["O", 0.2707, 0.5876, 0.862], ["O", 0.0073, 0.9958, 0.5989], ["Ca", 0.5192, 0.8341, 0.6292], ["O", 0.8602, 0.0619, 0.7034], ["O", 0.1995, 0.4705, 0.699], ["O", 0.4652, 0.4691, 0.6014], ["O", 0.1872, 0.1149, 0.7901], ["Ca", 0.5253, 0.3462, 0.8522], ["O", 0.3016, 0.532, 0.7489], ["Si", 0.0011, 0.8569, 0.6138], ["O", 0.5507, 0.6787, 0.6606], ["Si", 0.2549, 0.2424, 0.8133], ["O", 0.6527, 0.4388, 0.6657], ["O", 0.5227, 0.7289, 0.893], ["O", 0.8852, 0.5634, 0.9289], ["Si", 0.5718, 0.8976, 0.8856], ["O", 0.4566, 0.5061, 0.8587], ["O", 0.0162, 0.5046, 0.9663], ["Ca", 0.093, 0.6024, 0.694], ["O", 0.3453, 0.6673, 0.9653], ["O", 0.7785, 0.0111, 0.8064], ["O", 0.5472, 0.958, 0.6756], ["O", 0.1475, 0.6436, 0.9192], ["O", 0.202, 0.9392, 0.8877], ["Ca", 0.1126, 0.2445, 0.8702], ["O", 0.5059, 0.495, 0.9688], ["Ca", 0.0913, 0.9447, 0.8498], ["Si", 0.8075, 0.4455, 0.6674], ["O", 0.3203, 0.4726, 0.908], ["O", 0.7323, 0.7703, 0.8303], ["O", 0.3262, 0.665, 0.603], ["Si", 0.3195, 0.3173, 0.6126], ["O", 0.9024, 0.7536, 0.7945], ["Ca", 0.6426, 0.8255, 0.6955], ["O", 0.1142, 0.0587, 0.7135], ["O", 0.8561, 0.1943, 0.6037], ["O", 0.9504, 0.591, 0.6584], ["O", 0.4738, 0.8248, 0.7371], ["O", 0.5811, 0.3876, 0.761], ["Ca", 0.1691, 0.0749, 0.6676], ["O", 0.1317, 0.7904, 0.9622], ["O", 0.1826, 0.3217, 0.5991], ["O", 0.4189, 0.1015, 0.9185], ["O", 0.3336, 0.1816, 0.5999], ["O", 0.6727, 0.0058, 0.9088], ["O", 0.076, 0.1681, 0.9128], ["Ca", 0.3065, 0.5108, 0.6577], ["Si", 0.9886, 0.0873, 0.7249], ["Ca", 0.48, 0.0151, 0.8249], ["O", 0.0683, 0.4071, 0.6421], ["Ca", 0.5284, 0.1911, 0.6312], ["O", 0.1406, 0.8428, 0.6008], ["Si", 0.4622, 0.6768, 0.7516], ["Ca", 0.644, 0.1688, 0.9395], ["Si", 0.7759, 0.9415, 0.8362], ["Ca", 0.1541, 0.71, 0.8689], ["Ca", 0.1564, 0.0161, 0.9348]]}, "definitions": "The barrier for holes is the channel's valence edge less the insulator's, and that for electrons is the insulator's conduction edge less the channel's. By our own rule, the glass's valence edge passes over one filled level for every 20 anions, which in oxides usually puts it 0.2 to 0.7 eV under the highest, and with nitrogen can put it further. Its conduction edge passes over up to as many empty levels that are spread over fewer than ten atoms.", "run_times": ["r²SCAN and HSE06 on the channel's crystal (8 atoms): 8 s on 16 vCPUs (Intel Xeon).", "melt, quench and vibrations of the glass with PET-MAD, 6 runs (113 atoms): 1,828 to 2,548 s each on 4 vCPUs (AMD EPYC).", "r²SCAN relaxation of the glass in the DFT code, 6 runs (113 atoms): 233 to 663 s each on 16 vCPUs (AMD EPYC, Intel Xeon).", "levels of the glass in the DFT code, once with HSE06 and twice with dielectric-dependent PBE0, 6 runs (113 atoms): 206 to 513 s each on 16 vCPUs (AMD EPYC, Intel Xeon).", "melt and quench of the insulator on the channel with PET-MAD, 10 runs (288 atoms): 1,222 to 1,606 s each on 16 vCPUs (AMD EPYC).", "r²SCAN relaxation of the stack in the DFT code, 10 runs (384 atoms): 162 to 609 s each on 16 vCPUs (AMD EPYC, Intel Xeon)."]}